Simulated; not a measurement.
{"formula": "CsKUF6", "space_group": "P312", "property": "effective masses", "method": {"name": "r²SCAN+U without spin–orbit coupling or phonons, as the bare bands' conductivity masses, averaged over each edge's carriers at 300 K", "program": "The DFT code and BoltzTraP2 26.3.1"}, "notes": ["A carrier's mass is the harmonic mean over directions.", "The distance to the next band is the least at one k-point, among the states within 0.1 eV of the edge.", "A density-of-states mass is that of one band with both spins which would hold as many carriers.", "The moments are held in their order, which a real crystal may have lost at 300 K. Another order, even of nearly the same energy, can halve or double a heavy mass.", "Values are capped at 50 mₑ. A heavier mass is only rough, and the interpolation's noise can make it far too light.", "These masses can depend strongly on the U, and with the same U two codes differed by a quarter in one of our tests. Real carriers in such a crystal may hop as small polarons, which are left out.", "In reality an actinide's 5f bands are much changed by spin–orbit coupling and by correlation, which are left out, so the figures for any edge that is made of them are only a rough guide.", "The remaining notes are on the crystal's structure and ground state.", "The ground state's moments on uranium are the spins alone, without the orbital moments that spin–orbit coupling brings. The real moments on uranium, and their order, may be quite different, or they may vanish.", "In our tests on UO₂, CeO₂ and CeF₃, the gap in r²SCAN+U was about 1 to 3 eV too narrow (against the measured gaps in Chen and Kaltsoyannis, J. Phys. Chem. C 126, 11426, 2022; Lukens et al., Chemical Science, 2023; and Itoh et al., Journal of Luminescence, 2009).", "With spin–orbit coupling a gap in r²SCAN+U is usually too narrow, so it needn't be nearer the real one than the gap without.", "r²SCAN+U can choose the wrong magnetic order, or give one to a crystal that really has none."], "caution": "Some of these results are doubtful; see the notes after them.", "values": {"electron_mass_mₑ": "over 50", "electron_masses_by_direction_mₑ": {"in the ab plane": "over 50", "along c": "over 50"}, "electron_density_of_states_mass_mₑ": 38, "effective_density_of_conduction_states_at_300_K_per_cm3": 5.8e+21, "conduction_bottom_at": "M", "distance_to_the_next_conduction_band_of_its_spin_eV": 0.0, "distance_to_the_conduction_bottom_of_the_other_spin_eV": 0.57, "hole_mass_mₑ": "over 50", "hole_masses_by_direction_mₑ": {"in the ab plane": "over 50", "along c": "over 50"}, "hole_density_of_states_mass_mₑ": 28, "effective_density_of_valence_states_at_300_K_per_cm3": 3.7e+21, "valence_top_at": "A", "distance_to_the_next_valence_band_of_its_spin_eV": 0.32, "distance_to_the_valence_top_of_the_other_spin_eV": "over 3"}, "structure": {"cell": {"a": 6.638, "c": 5.872}, "sites": [["Cs", "1a", 0, 0, 0], ["K", "1d", "1/3", "2/3", 0.5], ["U", "1f", "2/3", "1/3", 0.5], ["F", "6l", 0.4007, 0.0511, 0.7067]], "relaxed_in": "r²SCAN+U (U = 1 eV on uranium)", "starting_structure": "a calculated one from the Alexandria database"}, "ground_state": {"method": "r²SCAN+U", "program": "dft", "energy_above_hull_meV_per_atom": 91, "magnetic_order": "ferromagnetic", "kind_of_order_is_decided_in_this_method": false}, "notes_on_the_results": {"notes": ["Electrons, whose edge lies at M: 1200 mₑ in the ab plane and 480 along c, with a harmonic mean of 810. Their density-of-states mass, that of one band with both spins which would hold as many carriers as all their valleys do, is 37.7 mₑ. At the edge's own wavevector, the next band of its spin lies 0.02 eV higher. Among the states within 0.1 eV of the edge, that vertical distance falls to zero. The other spin's edge lies about 0.57 eV higher.", "The valence band comes within 0.02 eV of its top at M too.", "Holes, whose edge lies at A: 2800 mₑ in the ab plane and 1700 along c, with a harmonic mean of 2300. Their band comes within 0.02 eV of that edge at M, where the gap counts as direct. Their density-of-states mass, that of one band with both spins which would hold as many carriers as all their valleys do, is 28.1 mₑ. At the edge's own wavevector, the next band of its spin lies 0.35 eV lower. Among the states within 0.1 eV of the edge, that vertical distance falls to about 0.32 eV. The other spin's edge lies about 4.07 eV lower.", "HSE06 puts the conduction bottom at Γ, so the electrons' masses may differ from these.", "HSE06 puts the valence top at Γ, so the holes' masses may differ from these.", "The remaining notes are on the crystal's structure and ground state.", "The magnetic order is undecided, since the lowest states are too close to rank with confidence."], "on_the_method": {"known_error": "We have no test on magnets or on bands as narrow as its electrons' and holes', whose masses depend strongly on the functional and the U, and whose real carriers often hop as small polarons."}}, "run_times": {"this_property": ["r²SCAN+U single point with band energies, 4 runs (9 atoms, 288 k-points, spin-polarised): from 36 s (bands at 44 k-points) to 1.7 min (bands at 320 k-points) on 16 vCPUs (Intel Xeon), summing to 4.2 min.", "r²SCAN+U single point with band energies (9 atoms, 288 k-points, bands at 1 k-point, spin-polarised): 3.2 min on 4 vCPUs (Intel Xeon).", "BoltzTraP2, band interpolation and Boltzmann transport (9 atoms, 6 bands, 44 irreducible k-points): 4 s on 4 vCPUs (AMD EPYC).", "Together these used 80 vCPU-minutes."]}}